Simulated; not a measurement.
{"formula": "NaMg3AlMo5O20", "space_group": "P-1", "property": "spin–orbit splittings at the band edges", "method": {"name": "r²SCAN with spin–orbit coupling", "program": "dft", "known_error": "In our tests on 11 semiconductors with no atom heavier than tellurium, r²SCAN's split-off energies were typically 5% under the measured ones (in Carrier and Wei, arXiv:cond-mat/0403409), while its gaps are usually too narrow, and its spin splittings have had only one test against measurement (Sakano et al., arXiv:1205.3005)."}, "notes": ["The bands, and so the gap, were made self-consistent with spin–orbit coupling, with no atom moved.", "The crystal has an inversion, which with time reversal keeps every level twofold, so no band's spins are split.", "Coordinates of k are in the reciprocal axes of the conventional cell.", "The remaining notes are on the crystal's structure and ground state.", "In a wide-gap oxide of Ti, V, Nb, Ta, Mo or W, the gap in r²SCAN is typically 0 to 15% below the measured edge of absorption, by our tests."], "values": {"r²SCAN_gap_without_the_coupling_eV": 4.09, "r²SCAN_gap_with_the_coupling_eV": 4.09, "valence_top_at": "near k = (0.08, 0.25, 0)", "conduction_bottom_at": "near k = (0.13, −0.08, 0.25)", "valence_spin_splitting_meV": 0, "valence_spin_splitting_coefficient_α_eV_Å": 0, "conduction_spin_splitting_meV": 0, "conduction_spin_splitting_coefficient_α_eV_Å": 0}, "structure": {"cell": {"a": 6.846, "b": 6.929, "c": 17.607, "alpha": 87.94, "beta": 87.7, "gamma": 78.66}, "sites": [["Na", "2i", 0.1086, 0.3363, 0.3107], ["Mg", "2i", 0.168, 0.0853, 0.1138], ["Mg", "2i", 0.1837, 0.8277, 0.4932], ["Mg", "2i", 0.2231, 0.5722, 0.8746], ["Al", "2i", 0.2523, 0.3008, 0.7358], ["Mo", "2i", 0.2139, 0.8257, 0.2824], ["Mo", "2i", 0.2484, 0.5466, 0.0876], ["Mo", "2i", 0.2722, 0.3063, 0.5308], ["Mo", "2i", 0.2714, 0.0611, 0.9032], ["Mo", "2i", 0.3179, 0.7799, 0.6928], ["O", "2i", 0.037, 0.6682, 0.2675], ["O", "2i", 0.085, 0.388, 0.1229], ["O", "2i", 0.1251, 0.1334, 0.5049], ["O", "2i", 0.1462, 0.8712, 0.879], ["O", "2i", 0.1559, 0.0562, 0.2338], ["O", "2i", 0.1616, 0.7941, 0.1134], ["O", "2i", 0.1764, 0.7998, 0.6117], ["O", "2i", 0.1949, 0.8767, 0.3781], ["O", "2i", 0.1996, 0.5311, 0.4814], ["O", "2i", 0.1969, 0.1215, 0.9959], ["O", "2i", 0.2266, 0.589, 0.7517], ["O", "2i", 0.2346, 0.2853, 0.8428], ["O", "2i", 0.2525, 0.3432, 0.6309], ["O", "2i", 0.26, 0.5354, 0.9887], ["O", "2i", 0.2859, 0.0197, 0.7324], ["O", "2i", 0.4355, 0.2969, 0.333], ["O", "2i", 0.4666, 0.7184, 0.2619], ["O", "2i", 0.4752, 0.0355, 0.1028], ["O", "2i", 0.4777, 0.457, 0.1284], ["O", "2i", 0.4819, 0.7905, 0.494]], "relaxed_in": "r²SCAN", "starting_structure": "a calculated one from the Materials Project"}, "ground_state": {"method": "r²SCAN", "program": "dft", "energy_above_hull_meV_per_atom": 0, "magnetic_order": "none"}, "notes_on_the_results": {"notes": ["Without the coupling, neither edge is a threefold level that lies clear of the other bands, so no split-off energy is given."]}, "run_times": {"this_property": ["r²SCAN+SOC single point with band energies (60 atoms, 12 k-points, with a search for the band edges over many further k-points): 51 s on 16 vCPUs (AMD EPYC)."]}}